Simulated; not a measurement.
{"film": "amorphous In–Ga oxide (In:Ga = 1:2)", "defect": "one H in an oxygen vacancy", "method": "Plane-wave PAW DFT in VASP 6.6.1, with the potentials In_d, Ga_d_GW, Zn, O and H, at 450 eV, in a periodic amorphous cell of about 72 metal atoms, made self-consistent at the one k-point (¼, ¼, ¼). Each run begins with a rough one in PBEsol, which in a charged cell gives a BRMIX warning, as it starts from neutral atoms. Every run is a single point at a structure that r²SCAN relaxed in our DFT code, in a cell that a learned potential had quenched. A defect's structure is a minimum from a search about one site. It needn't be the lowest there, nor its charge the stable one. The cell has one defect for about 100 O, and a uniform background cancels any charge. Its O are matched to the perfect film's by the least movement, which also names any vacant site, and a distance from the defect is from the nearest of that site and its H. r²SCAN and LAK are meta-GGAs, and HSE06 is a screened hybrid. A quadrupole coupling, as NMR sees it, is C_Q = eQV_zz/h, where V_zz is the largest principal value in size of the electric field gradient at the nucleus, with the atoms at rest and no spin. η is that tensor's asymmetry, from 0 to 1, and near 1 the sign of C_Q means little. Q is 2.85783 for ²H, −25.58 for ¹⁷O, 772 for ¹¹⁵In, 107 for ⁷¹Ga and 122 for ⁶⁷Zn, in mb (Pyykkö, Mol. Phys. 116, 1328, 2018), the last good to 8%. The cores are frozen, so their polarisation is left out. The atoms described are any H, any hydroxyl's O, the nearest metal to any H on metal and, where electrons are trapped, the nearby metal or pair of metals whose spheres gain most s electrons in r²SCAN. Beside an H, those must also match the metals that hold the electrons in our DFT code. If that leaves no O or no metal, the most changed one is added, which is that within 4 Å whose 1s level the defect moves most, up or down. In, Ga and Zn count as bonded to O within 2.65, 2.35 and 2.5 Å, and to H within 2.45, 2.2 and 2.25, and H to O within 1.3.", "film's_making": "The film is modelled by 8 cubic, periodic and stoichiometric cells of 180 atoms, with no surface and no hydrogen of their own. A learned potential cooled each from a melt, at 10 K/ps from 1,900 to 700 K, at no pressure. r²SCAN relaxed the cells to zero pressure, though a cube keeps a shear stress of about 1 GPa, and aged them: it put a vacancy (neutral, and +2) or a proton at each O, or a hydride beside each metal atom, relaxed, undid that and relaxed again, and kept any form that was over 0.04 eV lower with no O–O or metal–metal bond. A wider search can still find lower ones. A sputtered or ALD film isn't made so, and its structure may differ.", "known_errors": "Against PySCF's r²SCAN with all electrons in 11 small molecules, the gradients at In, Ga and Zn were on average 10 to 12% too small with the usual potentials, and 2 to 4% with semicore ones, which free the next s and p shells. With either they were about 4% too small at O, and 3% too large at H. In four cells of amorphous InGaZnO₄, semicore potentials raised In's by 10%, Ga's by 9% and Zn's by 4%. No value here is corrected for that. In five defects' cells with the usual potentials, a cutoff of 600 eV or four k-points moved an element's in r²SCAN by under 1% on average. No larger cell was tried, and no second code has repeated a film.", "lab_check": "Against seven measured couplings of Zn, Ga and O in crystalline oxides and hydroxides, r²SCAN's median miss was 20%, which misses our bar of 15%, LAK's 20% and HSE06's 18%. r²SCAN's were 20 to 26% too small at three Ga, 43% at the one Zn, and up to 17% too large at three O. With semicore potentials, which we tried afterwards, its median miss was 18%. We found none at In or H, or in a film.", "series": "Quadrupole couplings: single H atoms in oxygen vacancies in amorphous In–Ga oxide (In:Ga = 1:2)", "cell": {"name": "cell 5, site 73", "atoms_with_no_defect": "In24 Ga48 O108", "side_Å": 13.04, "film's_density_g/cm³": 5.82}, "charge": "+1", "hydrogen_is": "H on metal", "metals_about_the_vacant_site_in_the_perfect_film": "InGa2", "atoms_within_4_Å_of_the_defect_or_described_below,_by_their_numbers_in_this_cell,_xyz_in_Å": "the vacant site: 2.60 -2.17 2.57; H 179: 0.00 0.00 0.00; Ga 40: 0.34 -1.50 -0.12; O 177: 2.42 -3.29 3.82; Ga 48: 2.08 -1.51 4.23; In 4: 1.77 -3.85 1.75; Ga 29: 0.96 1.75 -0.68; O 96: 0.67 -1.93 1.69; O 155: 3.25 -2.89 0.61; Ga 66: 4.70 -2.46 1.66; Ga 31: -2.02 1.05 0.49; O 103: -2.04 0.10 -1.21; O 102: 4.42 -0.70 2.06; O 129: 2.32 0.44 -0.54; O 154: -0.70 2.34 0.00; O 95: -1.15 0.75 2.22; O 166: 2.17 0.22 3.57; O 144: 5.19 -2.91 3.43; O 113: -1.32 -2.54 -0.35; In 6: 2.84 0.55 1.51; O 123: -0.01 1.76 -2.41; O 98: 1.26 -2.31 -1.41; In 1: -1.26 -1.42 2.37; O 99: 3.66 -1.29 5.29; O 116: -2.88 -0.70 1.01; Ga 38: -1.25 0.45 -2.84; O 139: 0.31 -2.02 4.77; O 146: 1.67 2.29 1.45; O 97: 3.62 -5.23 1.87; Ga 50: -2.90 -1.53 -0.78; O 157: 0.29 -4.81 2.86; Ga 69: 2.71 -4.40 5.32; Ga 33: 5.44 -1.36 4.59; In 2: -0.05 2.43 2.67; Ga 55: -0.06 -3.92 4.46; O 173: -0.49 -1.07 -3.58; Ga 25: -1.09 3.22 -1.80; O 74: 1.85 3.37 -1.09", "nuclei": [{"nucleus": "²H of atom 179", "is": "an H on metal", "neighbours_(and_how_many_O_each_metal_has)": "Ga at 1.54 Å (3 O), Ga at 2.11 Å (5 O); nearest O at 2.37 and 2.42 Å", "C_Q_MHz": {"r²SCAN": 0.087, "LAK": 0.09, "HSE06": 0.087}, "η": {"r²SCAN": 0.22, "LAK": 0.22, "HSE06": 0.23}}, {"nucleus": "¹⁷O of atom 103", "is": "the most changed O within 4 Å", "neighbours_(and_how_many_O_each_metal_has)": "Ga at 1.85 Å (4 O), Ga at 1.89 Å (5 O), Ga at 1.94 Å (5 O)", "from_the_defect_Å": 2.37, "in_the_perfect_film": "Ga at 1.90 Å (4 O), Ga at 1.94 Å (4 O), Ga at 2.16 Å (5 O), Ga at 2.17 Å (5 O)", "moved_from_there_Å": 0.7, "in_the_perfect_film_in_r²SCAN": {"C_Q_MHz": -3.1, "η": 0.88}, "C_Q_MHz": {"r²SCAN": 5.61, "LAK": 5.37, "HSE06": 5.75}, "η": {"r²SCAN": 0.37, "LAK": 0.38, "HSE06": 0.37}}, {"nucleus": "⁷¹Ga of atom 40", "is": "the nearest metal to an H on metal", "neighbours": "O at 1.78, 1.90 and 1.97 Å; H at 1.54 Å; nearest metal Ga at 2.94 Å", "from_the_defect_Å": 1.54, "in_the_perfect_film": "O at 1.79, 1.83, 1.90 and 1.92 Å; nearest metal Ga at 2.88 Å", "moved_from_there_Å": 0.65, "in_the_perfect_film_in_r²SCAN": {"C_Q_MHz": 21.0, "η": 0.52}, "C_Q_MHz": {"r²SCAN": -31.1, "LAK": -31.3, "HSE06": -32.0}, "η": {"r²SCAN": 0.76, "LAK": 0.76, "HSE06": 0.76}}], "other_atoms_within_4_Å": {"columns": "the atom (and its neighbours), its distance from the defect in Å, C_Q in MHz in the perfect film in r²SCAN, the same here in r²SCAN, LAK and HSE06, and η here in r²SCAN", "rows": ["O 177 (InGa2, was Ga3) 1.69 5.13 5.88 5.66 6.00 0.69", "Ga 48 (4 O, was 5 O) 1.86 -7.9 33.7 33.8 34.5 0.61", "In 4 (6 O, was 5 O) 2.04 178 -270 -268 -285 0.26", "Ga 29 (5 O and 1 H, was 5 O) 2.11 20.6 -20.0 -20.2 -20.7 0.71", "O 96 (In2Ga) 2.13 4.66 3.96 3.67 4.20 0.52", "O 155 (In2Ga) 2.18 4.99 5.46 5.16 5.67 0.55", "Ga 66 (4 O, was 5 O) 2.30 -9.2 29.5 29.5 30.5 0.16", "Ga 31 (5 O) 2.33 22.1 9.9 9.8 10.1 0.54", "O 102 (InGa2) 2.40 5.41 4.71 4.40 4.89 0.55", "O 129 (InGa2) 2.42 5.52 5.87 5.63 6.01 0.14", "O 154 (Ga3) 2.44 4.13 3.61 3.42 3.71 0.67", "O 95 (In2Ga) 2.61 4.27 4.19 3.97 4.37 0.21", "O 166 (InGa2) 2.63 5.85 6.58 6.23 6.77 0.34", "O 144 (Ga3) 2.82 6.19 6.55 6.17 6.72 0.36", "O 113 (Ga3) 2.88 4.93 4.86 4.57 5.04 0.29", "In 6 (5 O) 2.93 327 269 265 281 0.75", "O 123 (Ga3) 2.99 5.24 5.18 4.94 5.25 0.45", "O 98 (In2Ga) 2.99 5.81 5.10 4.85 5.26 0.74", "In 1 (5 O) 3.03 -255 304 301 320 0.77", "O 99 (Ga3) 3.05 6.34 6.46 6.15 6.60 0.23", "O 116 (InGa3, was Ga3) 3.13 3.29 -1.80 -1.74 -1.86 0.55", "Ga 38 (4 O) 3.14 -20.9 -13.2 -13.1 -13.7 0.95", "O 139 (InGa2, was In2Ga) 3.18 5.89 -4.68 -4.53 -4.77 0.80", "O 146 (In3Ga) 3.18 2.55 3.18 2.97 3.38 0.17", "O 97 (In2Ga, was InGa2) 3.30 3.68 5.39 5.06 5.61 0.72", "Ga 50 (5 O) 3.37 24.9 13.9 14.0 14.1 0.44", "O 157 (In2Ga) 3.52 6.05 6.26 5.87 6.46 0.52", "Ga 69 (4 O) 3.54 26.3 12.6 12.5 13.0 0.82", "Ga 33 (4 O) 3.58 -15.4 -19.8 -20.0 -20.5 0.69", "In 2 (5 O) 3.62 -89 113 113 117 0.93", "Ga 55 (4 O) 3.70 23.4 -14.3 -14.4 -14.8 0.83", "O 173 (InGa2) 3.77 4.33 4.04 3.78 4.22 0.38", "Ga 25 (5 O) 3.85 -15.8 -17.1 -17.2 -17.7 0.54", "O 74 (InGa2) 3.99 3.86 3.93 3.62 4.10 0.28"]}, "run_times": ["r²SCAN ground state, with core levels and field gradients, in VASP, 2 runs (180 atoms): 662 to 798 s each on 16 vCPUs (Intel Xeon).", "LAK ground state, with core levels and field gradients, in VASP (180 atoms): 918 s on 16 vCPUs (Intel Xeon).", "HSE06 ground state, with core levels and field gradients, in VASP (180 atoms): 4,604 s on 16 vCPUs (AMD EPYC)."]}